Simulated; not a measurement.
{"formula": "Li2PtAu5", "space_group": "I4/mmm", "property": "electric field gradients and quadrupole couplings", "method": {"name": "r²SCAN", "program": "dft", "known_error": "These runs use's own PAW data, which differ from the ground state's."}, "notes": ["The gradients are for atoms at rest. Vzz is the tensor's principal value of largest size. A coupling is the size of eQVzz/h, for the isotope's tabulated quadrupole moment Q (Stone, IAEA, INDC(NDS)-0833, 2021). A site's number counts its element's sites in the structure's order.", "Spin–orbit coupling is left out, which can move the gradients at and beside Pt and Au. In our tests it moved some heavy elements' by next to nothing, and Bi's in Bi₂Se₃ by over half.", "We haven't compared a gradient at Pt with measurement, so the known error doesn't cover it."], "caution": "Some of these results are doubtful; see the notes after them.", "values": {"sites": {"Li": {"Vzz_1e21_V_per_m2": -0.06, "asymmetry": 0.09, "isotope": "7Li", "quadrupole_coupling_size_MHz": 0.058, "highest_NQR_line_MHz": 0.029}, "Pt": {"Vzz_1e21_V_per_m2": -9.68, "asymmetry": 0.0}, "Au1": {"Vzz_1e21_V_per_m2": -13.1, "asymmetry": 0.0, "Vzz_axis": "along c", "isotope": "197Au", "quadrupole_coupling_size_MHz": 173, "highest_NQR_line_MHz": 86.7}, "Au2": {"Vzz_1e21_V_per_m2": -14.2, "asymmetry": 0.55, "Vzz_axis": "at 29° to its shortest bond (to Pt)", "isotope": "197Au", "quadrupole_coupling_size_MHz": 188, "highest_NQR_line_MHz": 98.5}}}, "structure": {"cell": {"a": 5.663, "c": 7.935}, "sites": [["Li", "4c", 0, 0.5, 0], ["Pt", "2a", 0, 0, 0], ["Au", "2b", 0, 0, 0.5], ["Au", "8f", 0.25, 0.25, 0.25]], "relaxed_in": "r²SCAN", "starting_structure": "a calculated one from the Alexandria database"}, "ground_state": {"method": "r²SCAN", "program": "dft", "energy_above_hull_meV_per_atom": 1, "magnetic_order": "none"}, "notes_on_the_results": {"notes": ["By Löwdin's projections in the DFT code, Au1's d orbitals hold 9.77 electrons, and dxy + dx²−y² − (dxz + dyz)/2 − dz² is +0.03, with z along the axis of Vzz; Au2's d orbitals hold 9.75 electrons, and dxy + dx²−y² − (dxz + dyz)/2 − dz² is +0.04, with z along the axis of Vzz. These counts move charge from anions to cations, so they compare only between sites with like neighbours, and to about 0.03 electron. A positive imbalance makes Vzz more positive, but uneven p orbitals, which aren't counted, often outweigh it.", "The gradient at Pt is what is left of large parts that cancel.", "The gradient at Au1 and Au2 is less sure than the known error says. Those of linear gold(I) were 11 to 38% too small, and those of square-planar gold(III) up to 1.9 mm/s off, most of all where the measured one is near zero.", "At Li and Pt, a coarser mesh of k-points may change the gradient by up to a quarter, or by 0.04 × 10²¹ V/m² where it is small."]}, "run_times": {"this_property": ["r²SCAN single point with electric field gradients (8 atoms, 15×15×15 k-mesh): 66 s on 4 vCPUs (Intel Xeon).", "r²SCAN single point with electric field gradients on a coarser k-mesh as a check (8 atoms, 11×11×11 k-mesh): 28 s on 4 vCPUs (Intel Xeon).", "r²SCAN single point (8 atoms, 9×9×9 k-mesh): 20 s on 4 vCPUs (Intel Xeon).", "Together these used 7.6 vCPU-minutes."]}}